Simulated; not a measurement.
{"formula": "SrAgTeI", "space_group": "R-3m", "property": "effective masses", "method": {"name": "r²SCAN+rVV10 without spin–orbit coupling or phonons, as the bare bands' conductivity masses, averaged over each edge's carriers at 300 K", "program": "The DFT code and BoltzTraP2 26.3.1", "known_error": "In our tests against HSE06 with spin–orbit coupling, r²SCAN's mean masses were 8% off for the electrons of 12 semiconductors and 13% off for the holes of nine, which were mostly too light."}, "notes": ["A carrier's mass is the harmonic mean over directions.", "The distance to the next band is the least at one k-point, among the states within 0.1 eV of the edge.", "Spin–orbit coupling on its heavy atoms can change the masses markedly.", "Spin–orbit coupling splits a degenerate valence top, and can make the holes' density-of-states mass lighter.", "The remaining notes are on the crystal's structure and ground state.", "r²SCAN+rVV10 puts Cu's and Ag's filled d levels too high, so such a compound's gap is typically 0.6 to 1.1 eV too narrow, and can close.", "With spin–orbit coupling a gap in r²SCAN+rVV10 is usually too narrow, so it needn't be nearer the real one than the gap without."], "structure": {"cell": {"a": 4.681, "c": 44.051}, "sites": [["Ag", "6c", 0, 0, 0.188], ["Sr", "6c", 0, 0, 0.4131], ["Te", "6c", 0, 0, 0.1229], ["I", "6c", 0, 0, 0.2952]], "relaxed_in": "r²SCAN+rVV10", "starting_structure": "a calculated one from the Alexandria database"}, "values": {"electron_mass_mₑ": 0.31, "electron_masses_by_direction_mₑ": {"in the ab plane": 0.24, "along c": 0.79}, "electron_density_of_states_mass_mₑ": 0.32, "effective_density_of_conduction_states_at_300_K_per_cm3": 4.6e+18, "conduction_bottom_at": "Γ", "distance_to_the_next_conduction_band_eV": 0.07, "hole_mass_mₑ": 1.2, "hole_masses_by_direction_mₑ": {"in the ab plane": 0.8, "along c": 34}, "hole_density_of_states_mass_mₑ": 2.3, "effective_density_of_valence_states_at_300_K_per_cm3": 8.8e+19, "valence_top_at": "Γ", "distance_to_the_next_valence_band_eV": 0.0}, "ground_state": {"method": "r²SCAN+rVV10", "program": "dft", "energy_above_hull_meV_per_atom": 21, "magnetic_order": "none"}, "notes_on_the_results": {"notes": ["Two bands meet at the valence top, to within 5 meV."]}, "run_times": {"this_property": ["r²SCAN+rVV10 single point with band energies (8 atoms, 49 k-points, bands at 24 k-points): 10 s on 4 vCPUs (AMD EPYC).", "r²SCAN+rVV10 single point with band energies, 5 runs (8 atoms, 49 k-points): from 9 s (bands at 160 k-points) to 19 s (bands at 147 k-points) on 16 vCPUs, summing to 61 s.", "BoltzTraP2, band interpolation and Boltzmann transport (8 atoms, 7 bands, 413 irreducible k-points): 10 s on 4 vCPUs (Intel Xeon).", "Together these used 18 vCPU-minutes."]}}